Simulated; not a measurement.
{"formula": "Ba2AuNpS5", "space_group": "Cmc2_1", "property": "electric field gradients and quadrupole couplings", "method": {"name": "r²SCAN+rVV10", "program": "dft", "known_error": "These runs use the DFT code's usual PAW data, as the ground state did."}, "notes": ["The gradients are for atoms at rest. Vzz is the tensor's principal value of largest size. A coupling is the size of eQVzz/h, for the isotope's tabulated quadrupole moment Q (Stone, IAEA, INDC(NDS)-0833, 2021). A site's number counts its element's sites in the structure's order.", "Spin–orbit coupling is left out, which can move the gradients at and beside Au and Np. In our tests it moved some heavy elements' by next to nothing, and Bi's in Bi₂Se₃ by over half.", "The remaining notes are on the crystal's structure and ground state.", "A partly filled 5f shell has several states in r²SCAN, and a calculation can end in one that is up to 0.1 eV per atom above the lowest, with another gap and another ranking of the magnetic orders.", "The ground state's moments on neptunium are the spins alone, without the orbital moments that spin–orbit coupling brings. The real moments on neptunium, and their order, may be quite different, or they may vanish.", "r²SCAN puts the filled 5f levels of neptunium too high and the empty ones too low, which can close a gap, and then makes its magnetic order unreliable.", "r²SCAN+rVV10 can give a metal moments that are too large, or that the real one lacks, and can choose the wrong order."], "caution": "Some of these results are doubtful; see the notes after them.", "structure": {"cell": {"a": 4.079, "b": 17.923, "c": 12.71}, "sites": [["Ba", "4a", 0, 0.1179, 0], ["Ba", "4a", 0, 0.1233, 0.369], ["Au", "4a", 0, 0.4552, 0.2532], ["Np", "4a", 0, 0.1971, 0.6781], ["S", "4a", 0, 0.0499, 0.6499], ["S", "4a", 0, 0.297, 0.0379], ["S", "4a", 0, 0.3018, 0.3212], ["S", "4a", 0, 0.3421, 0.6829], ["S", "4a", 0, 0.4979, 0.9281]], "relaxed_in": "r²SCAN+rVV10", "starting_structure": "a calculated one from the Alexandria database"}, "values": {"sites": {"Ba1": {"Vzz_1e21_V_per_m2": -8.33, "asymmetry": 0.56, "isotope": "137Ba", "quadrupole_coupling_size_MHz": 47.6, "highest_NQR_line_MHz": 25.0}, "Ba2": {"Vzz_1e21_V_per_m2": -6.45, "asymmetry": 0.96, "isotope": "137Ba", "quadrupole_coupling_size_MHz": 36.8, "highest_NQR_line_MHz": 21.1}, "Au": {"Vzz_1e21_V_per_m2": 23.5, "asymmetry": 0.91, "isotope": "197Au", "quadrupole_coupling_size_MHz": 310, "highest_NQR_line_MHz": 175}, "Np": {"Vzz_1e21_V_per_m2": null}, "S1": {"Vzz_1e21_V_per_m2": -11.5, "asymmetry": 0.86, "isotope": "33S", "quadrupole_coupling_size_MHz": 19.2, "highest_NQR_line_MHz": 10.7}, "S2": {"Vzz_1e21_V_per_m2": -1.61, "asymmetry": 0.76, "isotope": "33S", "quadrupole_coupling_size_MHz": 2.7, "highest_NQR_line_MHz": 1.47}, "S3": {"Vzz_1e21_V_per_m2": 2.94, "asymmetry": 0.27, "isotope": "33S", "quadrupole_coupling_size_MHz": 4.94, "highest_NQR_line_MHz": 2.5}, "S4": {"Vzz_1e21_V_per_m2": 1.36, "asymmetry": 0.64, "isotope": "33S", "quadrupole_coupling_size_MHz": 2.28, "highest_NQR_line_MHz": 1.22}, "S5": {"Vzz_1e21_V_per_m2": 11.6, "asymmetry": 0.16, "isotope": "33S", "quadrupole_coupling_size_MHz": 19.4, "highest_NQR_line_MHz": 9.76}}}, "ground_state": {"method": "r²SCAN+rVV10", "program": "dft", "energy_above_hull_meV_per_atom": 68, "magnetic_order": "ferrimagnetic"}, "notes_on_the_results": {"notes": ["In 10²¹ V/m², Vzz comes out as +14.5 (asymmetry 0.21) at Np. That isn't given as a value, since the f shell may be partly filled, and this calculation can't be relied on for which of its orbitals are filled.", "By Löwdin's projections in the DFT code, Au's d orbitals hold 9.58 electrons, and dxy + dx²−y² − (dxz + dyz)/2 − dz² is −0.09, with z along the axis of Vzz. These counts move charge from anions to cations, so they compare only between sites with like neighbours, and to about 0.03 electron. A positive imbalance makes Vzz more positive, but uneven p orbitals, which aren't counted, often outweigh it.", "The gradient at Au is less sure than the known error says. Those of linear gold(I) were 11 to 38% too small, and those of square-planar gold(III) up to 1.9 mm/s off, most of all where the measured one is near zero.", "At Ba1, Ba2, S1, S2, S3, S4 and S5, a coarser mesh of k-points may change the gradient by up to a quarter, or by 0.04 × 10²¹ V/m² where it is small.", "The gradients are those of the magnetic state, whose order, uneven filling of the orbitals or slight distortion can give a site a gradient or an asymmetry that the structure's symmetry forbids. Where it makes a site's atoms differ, the largest is given. Vzz runs from +22.0 to +23.5 at Au, from −8.33 to −6.66 at Ba1, from −6.45 to +6.02 at Ba2, from +11.6 to +14.5 at Np, from −11.5 to −8.7 at S1, from −1.61 to −1.31 at S2, from −1.00 to +2.94 at S3, from −0.91 to +1.36 at S4 and from +10.4 to +11.6 at S5. An NQR line leaves out the hyperfine field of that order, which would split it.", "Where the asymmetry is near 1, Vzz's sign and axis say little.", "The remaining notes are on the crystal's structure and ground state.", "A distortion to a lower symmetry strains the crystal by up to 0.3% and shifts atoms by up to 0.09 Å, which is averaged out in the structure that is given."]}, "run_times": {"this_property": ["r²SCAN+rVV10 single point with electric field gradients (36 atoms, 135 k-points, spin-polarised): 8.9 min on 16 vCPUs (Intel Xeon).", "r²SCAN+rVV10 single point with electric field gradients on a coarser k-mesh as a check (36 atoms, 80 k-points, spin-polarised): 12 min on 16 vCPUs (Intel Xeon).", "r²SCAN+rVV10 single point (36 atoms, 96 k-points, spin-polarised): 17 min on 32 vCPUs (Intel Xeon).", "Together these used 15 vCPU-hours."]}}